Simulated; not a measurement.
{"formula": "LiCl", "space_group": "Fm-3m", "property": "a first look at the phonon spectrum and its stability", "method": {"name": "harmonic phonons in a learned potential, starting from the crystal as relaxed in r²SCAN", "program": "the learned potential PET-MAD", "settings": {"potential": "PET-MAD"}, "run_in": "PET-MAD", "by_quantity": ["standard entropy: PET-MAD, harmonic, on a structure that the potential relaxed and DFT didn't, at 298 K", "heat capacity: PET-MAD, harmonic, at constant volume, on a structure that the potential relaxed and DFT didn't, at 298 K", "highest phonon at Γ without LO–TO splitting: PET-MAD, harmonic, on a structure that the potential relaxed and DFT didn't"], "in_general": "The potential, and not DFT, relaxes the crystal. Force constants come from moving each atom in a supercell. A potential has no electric fields or spins, so the LO–TO splitting is missing. In PET-MAD, 14 of 217 non-magnetic crystals known at room temperature have imaginary modes, and nine in ten of the stable ones' entropies lie within 8% of measured ones (CRC Handbook; Robie and Hemingway, 1995). The potential gives the forces, and no DFT is run. Our own scripts relax the crystal, and find the force constants and frequencies at the calculated wavevectors. phonopy interpolates, and the scripts sum over its modes."}, "notes": ["Harmonic phonons in the learned potential PET-MAD, which learned r²SCAN, from moving each atom in a supercell at least 17 Å across. The potential itself relaxed the crystal, to 16.73 Å³ per atom, and every value here is for that structure, which DFT didn't relax. The potential has no electric fields, so a polar insulator's LO–TO splitting is missing, and the top of its spectrum may be too low.", "Dispersion: every mode's frequency in cm⁻¹ along three lines from Γ, in the reciprocal axes of the conventional cell, up to the wave that doubles the primitive cell. A point with * is interpolated."], "structure": {"cell": {"a": 5.113}, "sites": [["Li", "4a", 0, 0, 0], ["Cl", "4b", 0.5, 0.5, 0.5]], "relaxed_in": "r²SCAN", "starting_structure": "a measured one from the Crystallography Open Database"}, "values": {"has_no_imaginary_phonon_by_a_learned_potential": true, "lowest_optical_phonon_at_Γ_(negative_if_imaginary)_by_a_learned_potential_in_cm⁻¹": 192, "highest_phonon_at_Γ_without_the_LO_shift_by_a_learned_potential_in_cm⁻¹": 192, "lowest_phonon_among_the_waves_that_double_the_cell_(negative_if_imaginary)_by_a_learned_potential_in_cm⁻¹": 116, "most_imaginary_phonon_(negative_or_0_if_there_is_none)_by_a_learned_potential_in_cm⁻¹": 0, "top_of_the_phonon_spectrum_by_a_learned_potential_in_cm⁻¹": 416, "mean_phonon_frequency_by_a_learned_potential_in_cm⁻¹": 194, "ratio_of_the_lowest_phonon_gap's_upper_edge_to_its_lower_(1_if_there_is_no_gap)_by_a_learned_potential": 1, "zero-point_energy_by_a_learned_potential_in_meV_per_atom": 36.1, "vibrational_entropy_at_298_K_by_a_learned_potential_in_J/(K·mol_of_atoms)": 29.3, "harmonic_heat_capacity_at_298_K_by_a_learned_potential_in_J/(K·mol_of_atoms)": 23.0}, "notes_on_the_results": {"notes": ["Stability: no mode is imaginary at the wavevectors that were calculated, and the interpolation finds none between them, though it can miss a weak instability to a uniform strain.", "At Γ the optical modes are at 192 (×3) cm⁻¹. The whole spectrum's top is 416 cm⁻¹.", "On the zone's boundary, where a wave doubles the cell, the lowest mode at each point is 116 cm⁻¹ at L and 130 cm⁻¹ at X. The softest has 100% of its kinetic energy on Cl, and moves the atoms mostly across the wavevector. Cl moves furthest.", "The spectrum has no gap wider than 6 cm⁻¹.", "The mean frequency is 194 cm⁻¹. By element it is 240 for Li and 149 for Cl. At 298 K the root-mean-square displacement along one axis is 0.161 Å for Li and 0.114 Å for Cl.", "The zero-point energy is 36.1 meV per atom, and the vibrational free energy, with it, is −7 meV per atom at 298 K, −128 at 600 K and −347 at 1000 K. At 298 K the entropy is 29.3 and the heat capacity at constant volume 23.0 J/(K·mol of atoms), which is 92% of 3R. These leave out anharmonicity, thermal expansion and any part of the electrons or spins.", "Along (ζ, 0, 0), ζ = 0: 0 (×3), 192 (×3); ζ = 1/4*: 62 (×2), 82, 209 (×2), 332; ζ = 1/2: 97 (×2), 155, 203 (×2), 328; ζ = 3/4*: 121 (×2), 193, 203 (×2), 254; ζ = 1: 130 (×2), 195, 208 (×2), 230.", "Along (ζ, ζ, 0), ζ = 0: as above; ζ = 1/4: 68, 78, 119, 194, 199, 405; ζ = 1/2: 116, 142, 181, 198, 213, 348; ζ = 3/4: 132, 172, 182, 203, 226, 267; ζ = 1: 130 (×2), 195, 208 (×2), 230.", "Along (ζ, ζ, ζ), ζ = 0: as above; ζ = 1/8*: 49 (×2), 79, 200 (×2), 334; ζ = 1/4*: 85 (×2), 139, 205 (×2), 416; ζ = 3/8*: 108 (×2), 191, 202 (×2), 401; ζ = 1/2: 116 (×2), 202 (×2), 205, 407."]}, "run_times": {"this_calculation": ["The learned potential PET-MAD, relaxation, and finite-displacement phonons in a supercell (256 atoms, 12 displacements): 26 s on 4 vCPUs (AMD EPYC).", "phonopy, phonon spectrum and thermal properties from given force constants (2 atoms): 2 s on 4 vCPUs (AMD EPYC).", "phonopy, phonon dispersion from given force constants (2 atoms): 2 s on 4 vCPUs (AMD EPYC).", "Together these used 2.0 vCPU-minutes."]}}